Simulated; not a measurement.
{"formula": "MnInCl2F", "space_group": "P4/mmm", "property": "altermagnetism and spin splitting", "method": {"name": "r²SCAN+U (U = 1.7 eV on Mn)", "program": "dft", "known_error": "Its classing of a given order agreed with a second analysis for all 137 antiferromagnets in our tests, so it is as sure as the calculated order and structure."}, "notes": ["The remaining notes are on the crystal's structure and ground state.", "In our tests on five chlorides and bromides, the gap in r²SCAN with a U was up to 1.5 eV too narrow. We have tested no fluoride, whose gap may be several eV too narrow.", "r²SCAN+U can choose the wrong magnetic order, or give one to a crystal that really has none."], "values": {"is_altermagnet": false, "largest_spin_moment_within_a_sphere_μB": 4.1}, "structure": {"cell": {"a": 5.195, "c": 4.047}, "sites": [["Mn", "1a", 0, 0, 0], ["In", "1d", 0.5, 0.5, 0.5], ["Cl", "2f", 0, 0.5, 0], ["F", "1b", 0, 0, 0.5]], "relaxed_in": "r²SCAN+U (U = 1.7 eV on Mn)", "starting_structure": "a calculated one from the Alexandria database"}, "ground_state": {"method": "r²SCAN+U", "program": "dft", "energy_above_hull_meV_per_atom": 29, "magnetic_order": "antiferromagnetic"}, "notes_on_the_results": {"notes": ["In the calculated order, spins are opposed in all of the Mn–Mn pairs at 4.05 Å and in all at 5.19 Å. The real crystal's pattern can be another.", "It isn't an altermagnet, since a translation takes one spin's atoms to the other's, which makes the two spins' bands the same at every k-point. None of the orders that were searched is one."]}}